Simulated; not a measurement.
{"formula": "Ag3Zn12Al", "space_group": "P4/mmm", "property": "optical response and colour of a metal", "method": {"name": "r²SCAN", "program": "dft", "known_error": "In our tests on 21 metals, its reflectance near 633 nm missed the measured one by 4 percentage points in the median, but by 19 to 28 in copper, TiN and AuAl₂, and in an earlier test by 38 in VN."}, "notes": ["The spectrum is that of independent particles, without local fields or spin–orbit coupling. The free electrons' damping isn't calculated, but taken as 0.1 eV. The transitions between bands are smeared by 0.1 eV, and their lifetimes, which would smooth peaks and dips, are left out.", "A reflectance is a flat surface's at normal incidence, and the colour is that of its mirror reflection in daylight. They and ε are means over polarisations. The film is free-standing and has that mean ε, and the sunlight is AM1.5G. The sphere is far smaller than the wavelength, and a value for a range is a mean over photon energy.", "The lowest plasmon is taken as the first energy at which ε₁ rises through zero with an ε₂ under 2, or under 5 if that zero is sharp. The strongest peak of energy loss can lie far higher. Over 8 eV ε₁ often grazes zero, so the plasmon can be many eV wide, and another zero could have counted. Its energy hasn't been tested against measurement."], "values": {"unscreened_plasma_energy_of_free_electrons_eV": 8.5, "least_unscreened_plasma_energy_over_polarisations_eV": 7.74, "polarisation_of_plasmon_and_onset": "across c", "lowest_plasmon_eV": 11.55, "interband_onset_eV": null, "reflectance_percent": {"450 nm": 78, "550 nm": 85, "633 nm": 88, "650 nm": 88}, "permittivity_at_633_nm": {"ε1": -32, "ε2": 13}, "interband_ε2": {"0.5 eV": 106, "0.75 eV": 95, "1 eV": 65, "1.25 eV": 37, "1.5 eV": 22, "2 eV": 12, "3 eV": 8.2, "5 eV": 2.1}, "plasmonic_quality_−ε1/ε2_at_633_nm": 2.4, "colour_CIELAB": {"L*": 94, "a*": 1, "b*": 5, "C*": 5}, "sunlight_absorbed_by_an_opaque_piece_percent": 13, "daylight_through_a_10_nm_film_percent": 21, "width_of_hyperbolic_range_eV": 0.0, "absorption_of_a_small_sphere_in_water_um2_per_um3": {"400 to 700 nm": 8.5, "700 to 1350 nm": 1.0}, "mean_interband_ε2_from_800_to_2500_nm": 63}, "structure": {"cell": {"a": 3.881, "c": 15.766}, "sites": [["Ag", "1a", 0, 0, 0], ["Ag", "2g", 0, 0, 0.2502], ["Zn", "1c", 0.5, 0.5, 0], ["Zn", "1d", 0.5, 0.5, 0.5], ["Zn", "2h", 0.5, 0.5, 0.2484], ["Zn", "4i", 0, 0.5, 0.1246], ["Zn", "4i", 0, 0.5, 0.3775], ["Al", "1b", 0, 0, 0.5]], "relaxed_in": "r²SCAN", "starting_structure": "a calculated one from the Alexandria database"}, "ground_state": {"method": "r²SCAN", "program": "dft", "energy_above_hull_meV_per_atom": 52, "magnetic_order": "none"}, "notes_on_the_results": {"notes": ["The free electrons' plasma energy is 8.50 eV (8.9 across c and 7.7 along c). The plasmon is given for light polarised across c, where the crystal conducts best. With the transitions between bands, the lowest plasmon lies at 11.55 eV, where that polarisation's ε₁ rises through zero and ε₂, with the free electrons' part, is 1.1.", "For light polarised across c, the ε₂ of the transitions between bands is already over 1 at 0.3 eV, the lowest energy that is looked at, so no onset is given. A clear window, in which it stays under 1 just above the plasmon, is looked for only where the plasmon lies under 5 eV.", "At 633 nm, depending on the polarisation, it reflects 89% across c and 86% along c, a contrast of 2 points by the unrounded values.", "The absorption of a small sphere of it in water has no strong, clear peak between 0.5 and 5 eV, but rises to 164 μm² per μm³ by 5 eV. The sphere's plasmon needs ε₁ near −3.5 and a small ε₂."]}, "run_times": {"this_property": ["r²SCAN single point with independent-particle optics (16 atoms, 256 k-points, 128-point k-mesh for the optics, 180 bands, k·p interpolation between the k-points): 2.5 min on 4 vCPUs (AMD EPYC)."]}}